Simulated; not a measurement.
{"formula": "AgV(SO4)2", "space_group": "C2/m", "property": "lattice thermal conductivity", "of": {"temperature_K": 600}, "method": {"name": "the phonons' Boltzmann equation with three-phonon, four-phonon and isotope scattering but none by spins, and wave-like tunnelling between branches, on forces from r²SCAN+U", "program": "The DFT code, phono3py 4.13 and FourPhonon 1.3, with our own scripts for the force constants", "known_error": "In our tests near 300 K, some in PBEsol, crystals that were too anharmonic for this method or had imaginary modes came out at 0.3 to 4 times the measured value."}, "notes": ["The crystal is taken as perfectly ordered, and any mixing of its elements on one kind of site, as in a solid solution, would usually lower the conductivity, and greatly if their masses differ widely.", "The forces are those of the ferromagnetic state that was calculated, at 0 K. Heat that the spins carry is left out, and so is their scattering of phonons. That scattering would lower the lattice's part, above all where the spins are disordered. In our test at 300 K, MnF₂, MnO and MnTe, and NiO and Fe₂O₃ with a U, came out at 0.7 to 1.4 times their measured conductivities, but Cr₂O₃ at 3.4 times.", "An element's sites are numbered in the order in which the structure lists them.", "Wavevectors q are in the reciprocal axes of the conventional cell.", "The remaining notes are on the crystal's structure and ground state.", "In our tests on oxides, the gap in r²SCAN with a U missed measured ones by 0.5 eV on average, and was about as often too wide as too narrow.", "r²SCAN+U can choose the wrong magnetic order, or give one to a crystal that really has none."], "caution": "Some of these results are doubtful; see the notes after them.", "structure": {"cell": {"a": 8.147, "b": 5.187, "c": 7.293, "beta": 88.98}, "sites": [["Ag", "2a", 0, 0, 0], ["V", "2c", 0, 0, 0.5], ["S", "4i", 0.3545, 0, 0.7153], ["O", "4i", 0.239, 0, 0.5628], ["O", "4i", 0.2786, 0, 0.8957], ["O", "8j", 0.0362, 0.2677, 0.3047]], "relaxed_in": "r²SCAN+U (U = 1 eV on V)", "starting_structure": "a calculated one from the Materials Project"}, "values": {"conductivity_W_per_m_K": null}, "ground_state": {"method": "r²SCAN+U", "program": "dft", "energy_above_hull_meV_per_atom": 0, "magnetic_order": "ferromagnetic", "kind_of_order_is_decided_in_this_method": false}, "notes_on_the_results": {"notes": ["Those differ slightly, which adds to the error of any difference between the runs, and can by itself fail a check.", "The conductivity isn't settled, since the calculation gives its phonons a mean width of 18.2% of their frequencies, counting none as over 100%, which is too wide for the method, whose limit is 8%. That width may be the method's error, since the crystal has stiff bonds, with phonons up to 1277 cm⁻¹, and where such bonds swing, as in a molecular ion, this method can overstate four-phonon scattering. Without four-phonon scattering, whose calculated rates are unsure once they are so high, the mean width would be 6.9%. The fitted force constants give no imaginary phonon.", "The solution itself came to 1.09 W/(m K), as a mean over directions. That and the figures below may be far off, and count as no values. In our tests, crystals that were too anharmonic mostly came out at 0.4 to 0.9 times their measured conductivities, but CuI at 4 times. The force constants were fitted to the forces in 118 randomly displaced supercells, with Born charges found by perturbation theory with PBEsol+U, on the crystal as relaxed in that, with a U of 2.4 eV on V.", "By direction, the solution came to 1.09 W/(m K) along a, 1.40 along b and 0.77 along c, and its principal values are 0.73, 1.13 and 1.40. The lowest lies 17° from c.", "The heat capacity is 2.78 MJ/(m³ K). In displacements as large as classical thermal motion's, the cubic forces are 19% of the harmonic ones. The strongest bonds set that figure, which says little of a loosely held atom. Over all the modes, most of which carry little heat, the phonons' widths are on average 18.2% of their frequencies, and would be 6.9% without four-phonon scattering. Four-phonon collisions make 41% of the scattering of those that carry the heat.", "Half of the heat is carried by phonons below 192 cm⁻¹, and nine tenths below 687, in a spectrum that reaches 1277 and whose widest gap runs from 693 to 890. Half is carried by free paths of over 0.53 nm, in modes that hold 7.4% of the heat capacity. Half is carried by phonons that are faster than 2.3 km/s, and half by those that live longer than 0.23 ps. These medians follow whichever modes still carry the heat, so more scattering can raise them.", "By frequency, in steps of 200 cm⁻¹ from zero, the shares of the heat are 54, 27, 8, 2, 2 and 7%, with 1% above 1200. By branch, counted from the lowest at each wavevector, the first 6 carry 8, 9, 7, 6, 3 and 4%, and the other 30 together 63%.", "These are the 8 modes with the largest shares of the heat on this mesh of 630 wavevectors, each with its number of equivalent wavevectors, its frequency, speed and lifetime, and their joint share: branch 3 at q = (0, 0, 1/7), ×2, 27 cm⁻¹, 4.5 km/s, 2.4 ps, 1.5%; branch 2 at q = (0, 1/9, 0), ×2, 22 cm⁻¹, 3.1 km/s, 3.2 ps, 1.2%; branch 4 at q = (1/5, 0, 1/7), ×2, 36 cm⁻¹, 3.7 km/s, 2.3 ps, 1.1%; branch 1 at q = (0, 1/9, 0), ×2, 20 cm⁻¹, 2.7 km/s, 4.0 ps, 1.1%; branch 2 at q = (0, 1/9, 1/7), ×4, 26 cm⁻¹, 2.4 km/s, 2.9 ps, 1.1%; branch 1 at q = (0, 1/9, 1/7), ×4, 24 cm⁻¹, 2.4 km/s, 2.9 ps, 1.0%; branch 1 at q = (1/5, 1/9, 0), ×4, 23 cm⁻¹, 2.6 km/s, 1.6 ps, 0.7%; branch 2 at q = (0, 0, 1/7), ×2, 17 cm⁻¹, 2.3 km/s, 4.3 ps, 0.7%. The modes nearest Γ also stand for the longer waves that the mesh misses, so their shares, and those of the lowest frequencies, depend on the mesh. The four-phonon rates are sampled at random, so the lifetime and share of a mode that is scattered mostly that way can be far off.", "It would be 43% higher without four-phonon scattering, the same with one isotope of each element, and the same by relaxation times, which treat every collision as resisting the flow. Tunnelling between modes gives 62% of it, or 0.67 W/(m K), which is left out of the shares of the heat above. Our own correction for the longest sound waves, which phono3py's mesh samples poorly, gives 2% of the conductivity. In grains of 100 nm, whose walls scatter every phonon, it is 1.08 W/(m K), or 99% as much. That includes 0.67 W/(m K) of tunnelling, which was calculated again with the walls' scattering added to the modes' widths. Of the heat in those grains, tunnelling aside, half is carried below 193 cm⁻¹ and nine tenths below 902, and the lowest three branches carry 23%. With tunnelling, the conductivity within such a grain is 1.09 W/(m K) along a, 1.39 along b and 0.76 along c. Tunnelling isn't calculated again for the mean values without four-phonon scattering and with one isotope of each element, but is held at 0.67 W/(m K).", "By the fitted force constants, the lowest optical mode at Γ is 37 cm⁻¹, moving the atoms mostly along b, with 68% of its kinetic energy on Ag and 19% on O; and the lowest mode of the waves that double the cell, at q = (1, 0, 1/2), is 18 cm⁻¹, moving the atoms mostly along b, with 78% of its kinetic energy on Ag and 20% on O (17% on O3). Under 40 cm⁻¹ the fit can be off by tens of cm⁻¹, and can hide a weak instability. A mode can be low because its atoms are heavy, so these shares needn't show which atom is held most loosely.", "At 600 K its phonons are strongly damped. Heat then also shifts their frequencies, which is left out, and can change the value by a third or more. The widths and the four-phonon share may be too high, and the conductivity too low, since the crystal has stiff bonds, with phonons up to 1277 cm⁻¹, and where such bonds swing, as in a molecular ion, this method can overstate four-phonon scattering.", "A separate calculation of its harmonic spectrum, by frozen waves, found no imaginary mode at its own wavevectors.", "The remaining notes are on the crystal's structure and ground state.", "The magnetic order is undecided, since the lowest states are too close to rank with confidence.", "The gap depends on the order: in r²SCAN+U and on the same k-points, another state, with opposed spins and no net moment, has a gap that is 0.38 eV wider."]}, "run_times": {"this_property": ["Drawing of randomly displaced supercells: 2 s on 4 vCPUs (Intel Xeon).", "r²SCAN+U single point, 111 runs (spin-polarised): from 15 s (48 atoms, 2×2×2 k-mesh) to 5.4 min (60 atoms, 3×3×3 k-mesh) on 16 vCPUs, summing to 2.3 h.", "r²SCAN+U single point, 10 runs (36 atoms, 2×2×2 k-mesh, spin-polarised): 72 s to 4.2 min each on 4 vCPUs (Intel Xeon), summing to 20 min.", "r²SCAN+U single point (48 atoms, 16 k-points, spin-polarised): 4.1 min on 16 vCPUs (Intel Xeon).", "PBEsol+U single point, 5 runs (12 atoms, spin-polarised): from 11 s (36 k-points, light settings) to 47 s (256 k-points) on 4 vCPUs (Intel Xeon), summing to 1.7 min.", "PBEsol+U search for the lowest filling of the orbitals, 2 runs (12 atoms, 18 k-points, spin-polarised, light settings): 12 to 24 s each on 4 vCPUs (Intel Xeon).", "PBEsol+U relaxation (12 atoms, 64 k-points, spin-polarised, 8 steps): 7 s on 16 vCPUs (AMD EPYC).", "PBEsol+U single point with band energies, 2 runs (12 atoms, 256 k-points, spin-polarised): 12 s (bands at 23 k-points) and 16 s (bands at 125 k-points) on 16 vCPUs (Intel Xeon).", "PBEsol+U DFPT permittivity and Born charges with their ground state (12 atoms, 144 k-points, further k-points of its own for the field's response, spin-polarised): 1.7 min on 16 vCPUs (AMD EPYC).", "phono3py and FourPhonon, phonon Boltzmann transport with three-phonon scattering and randomly sampled four-phonon processes, after a fit of force constants to given forces (12 atoms, 630 three-phonon q-points): 6.8 min on 16 vCPUs (AMD EPYC).", "Together these used 42 vCPU-hours."]}}